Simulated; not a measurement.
{"formula": "CaZn3Sn4O12", "space_group": "Im-3", "property": "effective masses", "method": {"name": "r²SCAN without spin–orbit coupling or phonons, as the bare bands' conductivity masses, averaged over each edge's carriers at 300 K", "program": "The DFT code and BoltzTraP2 26.3.1", "known_error": "We have no test on bands as narrow as its holes', whose masses depend strongly on the functional, and whose real carriers often hop as small polarons, while in our tests the electrons' masses of 12 semiconductors were 8% off HSE06's."}, "notes": ["The distance to the next band is the least at one k-point, among the states within 0.1 eV of the edge.", "The remaining notes are on the crystal's structure and ground state.", "The gap of an oxide of Zn, Cd, In or tetravalent Sn in r²SCAN is often half the real one."], "values": {"electron_mass_mₑ": 0.25, "electron_density_of_states_mass_mₑ": 0.25, "effective_density_of_conduction_states_at_300_K_per_cm3": 3.1e+18, "conduction_bottom_at": "Γ", "distance_to_the_next_conduction_band_eV": 4.51, "hole_mass_mₑ": 7.9, "hole_density_of_states_mass_mₑ": 22, "effective_density_of_valence_states_at_300_K_per_cm3": 2.6e+21, "valence_top_at": "Γ", "distance_to_the_next_valence_band_eV": 0.0}, "structure": {"cell": {"a": 7.718}, "sites": [["Ca", "2a", 0, 0, 0], ["Zn", "6b", 0, 0.5, 0.5], ["Sn", "8c", 0.25, 0.25, 0.25], ["O", "24g", 0, 0.1765, 0.3051]], "relaxed_in": "r²SCAN", "starting_structure": "a calculated one from the Open Quantum Materials Database"}, "ground_state": {"method": "r²SCAN", "program": "dft", "energy_above_hull_meV_per_atom": 73, "magnetic_order": "none"}, "notes_on_the_results": {"notes": ["Three bands meet at the valence top, to within 5 meV."]}, "run_times": {"this_property": ["r²SCAN single point with band energies, 3 runs (20 atoms, 4×4×4 k-mesh): from 8 s (bands at 1 k-point) to 14 s (bands at 32 k-points) on 4 vCPUs (AMD EPYC), summing to 33 s.", "r²SCAN single point with band energies, 4 runs (20 atoms, 4×4×4 k-mesh): from 11 s (bands at 103 k-points) to 30 s (bands at 320 k-points) on 16 vCPUs (AMD EPYC), summing to 70 s.", "BoltzTraP2, band interpolation and Boltzmann transport (20 atoms, 4 bands, 229 irreducible k-points): 9 s on 4 vCPUs (AMD EPYC).", "Together these used 21 vCPU-minutes."]}}